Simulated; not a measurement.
{"formula": "NiPt2Zn8", "space_group": "Immm", "property": "electric field gradients and quadrupole couplings", "method": {"name": "r²SCAN", "program": "dft", "known_error": "These runs use's own PAW data, which differ from the ground state's."}, "notes": ["The gradients are for atoms at rest. Vzz is the tensor's principal value of largest size. A coupling is the size of eQVzz/h, for the isotope's tabulated quadrupole moment Q (Stone, IAEA, INDC(NDS)-0833, 2021). A site's number counts its element's sites in the structure's order.", "Spin–orbit coupling is left out, which can move the gradients at and beside Pt. In our tests it moved some heavy elements' by next to nothing, and Bi's in Bi₂Se₃ by over half.", "We haven't compared a gradient at Pt with measurement, so the known error doesn't cover it."], "caution": "Some of these results are doubtful; see the notes after them.", "structure": {"cell": {"a": 4.051, "b": 6.718, "c": 11.36}, "sites": [["Ni", "2a", 0, 0, 0], ["Pt", "4i", 0, 0, 0.297], ["Zn", "4h", 0, 0.1975, 0.5], ["Zn", "4j", 0.5, 0, 0.1439], ["Zn", "8l", 0, 0.2838, 0.142]], "relaxed_in": "r²SCAN", "starting_structure": "a calculated one from the Alexandria database"}, "values": {"sites": {"Ni": {"Vzz_1e21_V_per_m2": null}, "Pt": {"Vzz_1e21_V_per_m2": 9.9, "asymmetry": 0.55, "Vzz_axis": "along b"}, "Zn1": {"Vzz_1e21_V_per_m2": -3.46, "asymmetry": 0.28, "isotope": "67Zn", "quadrupole_coupling_size_MHz": 10.2, "highest_NQR_line_MHz": 3.02}, "Zn2": {"Vzz_1e21_V_per_m2": 5.75, "asymmetry": 0.47, "isotope": "67Zn", "quadrupole_coupling_size_MHz": 17.0, "highest_NQR_line_MHz": 4.9}, "Zn3": {"Vzz_1e21_V_per_m2": 3.24, "asymmetry": 0.45, "isotope": "67Zn", "quadrupole_coupling_size_MHz": 9.56, "highest_NQR_line_MHz": 2.76}}}, "ground_state": {"method": "r²SCAN", "program": "dft", "energy_above_hull_meV_per_atom": 38, "magnetic_order": "none"}, "notes_on_the_results": {"notes": ["In 10²¹ V/m², Vzz comes out as −0.49 (asymmetry 0.39) at Ni. That isn't given as a value, since it changes much with the k-points.", "By Löwdin's projections in the DFT code, Pt's d orbitals hold 9.41 electrons, and dxy + dx²−y² − (dxz + dyz)/2 − dz² is −0.04, with z along the axis of Vzz. These counts move charge from anions to cations, so they compare only between sites with like neighbours, and to about 0.03 electron. A positive imbalance makes Vzz more positive, but uneven p orbitals, which aren't counted, often outweigh it.", "The gradient at Pt is what is left of large parts that cancel.", "At Zn1, Zn2 and Zn3, a coarser mesh of k-points may change the gradient by up to a quarter, or by 0.04 × 10²¹ V/m² where it is small."]}, "run_times": {"this_property": ["r²SCAN single point with electric field gradients (11 atoms, 1,296 k-points): 63 s on 4 vCPUs (Intel Xeon).", "r²SCAN single point with electric field gradients on a coarser k-mesh as a check (11 atoms, 648 k-points): 54 s on 4 vCPUs (Intel Xeon).", "r²SCAN single point (11 atoms, 576 k-points): 41 s on 4 vCPUs (AMD EPYC).", "Together these used 11 vCPU-minutes."]}}